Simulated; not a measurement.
{"molecule": "VCp", "what": "How (cyclopentadienyl)vanadium ionises, takes up an electron and breaks into ions, in the gas", "formula": "C5H5V", "ligands": {"Cp": "cyclopentadienyl"}, "about": "Each species is calculated as one molecule in vacuum, in its lowest form found. Molecules are chosen to fill series, and some have never been made.", "series": ["The ions of MCp, in the gas", "The ions of VX, in the gas", "Ions by the loss of Cp from MCp, in the gas", "Ions by the loss of X from VX, in the gas"], "method": {"program": "PySCF 2.15.1, with density fitting. Our own code converges most of its orbitals, by direct minimisation, moves the atoms, and does some of its sums in a faster order.", "structures": "Relaxed in ωB97X-D3(BJ) and def2-TZVP (def2-SVP on C and H past 12 atoms), with core potentials beyond Kr, and with diffuse s and p functions for an anion. Differences of its forces gave the harmonic vibrations. Hirshfeld's charges and spins rest on spherical, spin-restricted Hartree–Fock atoms in their ground configurations, with fractional fillings.", "search": "A neutral's shapes, conformers and spins were searched with the learned potential OrbMol-v2, and then with DFT. Each ion was relaxed in its likely spins, first in def2-SVP, from the neutral's structure, from forms that the potential proposed and, with up to 8 atoms, from stretched and bent ones. It's the lowest form that any start reached, even if its bonds changed. Other isomers weren't searched for, and may lie lower.", "energies": "Differences of single points on those structures, with all electrons and scalar relativity (X2C), in x2c-TZVPPall with diffuse s, p and d functions (on H, x2c-TZVPall with a diffuse s). Each electronic state is the lowest found in ωB97X-D3(BJ), and the other methods start from it. Open shells are unrestricted, and so is a singlet where that was found to lower it. The main method is ωB97M-V, whose VV10 term is added after convergence, and B2GP-PLYP is a double hybrid. Each species has the spin that is lowest in ωB97M-V, unless all three other functionals put another lower. PBE0, and r²SCAN more so, tend to spread a hole or an extra electron too widely, which makes such ions too stable. An anion counts only if it holds its electron, in ωB97M-V and at its own structure, since the energy of one that doesn't depends on the basis.", "CCSD(T)": "On BHandHLYP's determinant of the same state, in x2c-QZVPPall with diffuse s to f functions (on H, x2c-TZVPPall with diffuse s and p). The empty orbitals are cut to the natural ones with fillings over about 10⁻⁴, and MP2 adds the rest. The valence is correlated, with the outer core of groups 1 to 12 and the filled d shell of groups 13 and 14. It isn't extrapolated to a complete basis.", "shared_terms": "Every method's value includes the same spin–orbit shift, from two-component X2C with Boettger's screening, in a split-valence basis, with 30% exact and 70% non-collinear Slater exchange, whose spin part is scaled where a transition metal's spin would otherwise change. In tests that scaling itself lowered a state by up to 0.14 eV (2% of an ionisation energy), and which states had it isn't recorded. The shift can also miss much of a degenerate level's lowering, which matters most in small radicals of heavy metals. Adiabatic values and thresholds are for 0 K, with the same unscaled zero-point energies. Vertical ones have none. An affinity is positive where the anion lies below the neutral.", "neutrals_whose_search_was_refined_in_PBE0-D3(BJ)_in_dft": ["VCp", "Cp"]}, "checks_against_measurements": ["On 24 measured vertical ionisation energies of transition metals' compounds (d⁰ and d¹⁰ halides and oxides, metallocenes and two carbonyls), ωB97M-V is off by a mean of 0.22 eV (2.3%), which passes the limit of 5% that was set beforehand, as do its trends. Its mean signed error is -0.7%, and its largest is 0.64 eV. Its differences between related molecules are 32% off, and 27 of the 30 that are clearly not zero have the right sign. The other methods' mean errors are PBE0-D3(BJ) 3.5% on 24, r²SCAN-D4 4.2% on 24, B2GP-PLYP-D3(BJ) 4.2% on 24, CCSD(T) 1.6% on 16.", "On 23 measured adiabatic ionisation energies of transition metals' compounds (small oxides, carbonyls, Cp compounds and three monofluorides), ωB97M-V is off by a mean of 0.22 eV (2.9%), which passes the limit of 5% that was set beforehand, as do its trends. Its mean signed error is -1.8%, and its largest is 0.68 eV. Its differences between related molecules are 16% off, and 37 of the 38 that are clearly not zero have the right sign. The other methods' mean errors are PBE0-D3(BJ) 2.4% on 23, r²SCAN-D4 2.7% on 23, B2GP-PLYP-D3(BJ) 7.1% on 23, CCSD(T) 1.7% on 14.", "On 36 measured adiabatic electron affinities of transition metals' compounds (mostly oxides and carbonyls, with only two halides), ωB97M-V is off by a mean of 0.20 eV (9.8%), which passes the limit of 12% that was set beforehand, as do its trends. It had no case like this one, so this counts as unchecked.", "On 14 measured vertical detachment energies (two thirds of them of metal halides' closed-shell anions), ωB97M-V is off by a mean of 0.13 eV (2.7%), but that is too few to judge. It gave no value for 1 more. Its mean signed error is -2.0%, and its largest is 0.22 eV. Its differences between related molecules are 17% off, and 5 of the 5 that are clearly not zero have the right sign. The other methods' mean errors are PBE0-D3(BJ) 11.1% on 14, r²SCAN-D4 15.0% on 14, B2GP-PLYP-D3(BJ) 5.4% on 14, CCSD(T) 1.2% on 14.", "On 16 measured thresholds of dissociative ionisation (of halomethanes, three hydrides and three carbonyls), ωB97M-V is off by a mean of 0.25 eV (2.1%), which passes the limit of 3% that was set beforehand, as do its trends. It had no case like this one, so this counts as unchecked.", "Vertical affinities and the other thresholds have no check of their own."], "check_of_the_search": "120 of these molecules, of up to 25 atoms, were drawn at random and calculated again from other starts, with twice the search. Of 63 main-group ones, 59 kept their ionisation energies and adiabatic affinity within 0.05 eV (about 0.5% of an ionisation energy), and in 1 a value changed by over 0.2 eV or only one search found the ion. Of 57 with a transition metal, 54 kept their ionisation energies and adiabatic affinity within 0.05 eV (about 0.5% of an ionisation energy), and in none a value changed by over 0.2 eV or only one search found the ion.", "check_in_a_second_code": "Psi4 1.11 repeated ωB97M-V's single points for 56 small molecules drawn at random, from its own first guess and with no search for the electronic state. Of 99 adiabatic ionisation energies and affinities, 88 agree within 0.02 eV (about 0.2% of an ionisation energy, or 1% of an affinity), and 9 differ by over 0.1 eV. In 8 of those Psi4's total energies are the higher, as they would be if it stopped in a higher state. The median difference is 0.3 meV. ", "doubts": ["Some of these results are doubtful; see the notes after them."], "ionisation": {"vertical_ionisation_energy": {"eV": {"ωB97M-V": 5.58, "PBE0-D3(BJ)": 5.7, "r²SCAN-D4": 5.74, "B2GP-PLYP-D3(BJ)": 5.66, "CCSD(T)": 5.77}, "agreement": "They agree on its sign, and span 0.19 eV (3% of ωB97M-V's).", "of_which_eV": {"spin–orbit": 0.0}}, "adiabatic_ionisation_energy": {"eV": {"ωB97M-V": 5.54, "PBE0-D3(BJ)": 5.64, "r²SCAN-D4": 5.68, "B2GP-PLYP-D3(BJ)": 5.63, "CCSD(T)": 5.69}, "agreement": "They agree on its sign, and span 0.15 eV (3% of ωB97M-V's).", "of_which_eV": {"zero-point": 0.02, "spin–orbit": 0.0}}, "the_ion's_relaxation_from_the_neutral's_structure_in_ωB97M-V_eV": -0.07, "the_orbital_that_is_emptied_in_ωB97M-V": {"percent_on": {"V 4s": 85, "beyond the free atoms' filled and partly filled shells": 10}, "rms_radius_Å": 1.9, "without_that_electron_it_is_a": "quartet"}}, "attachment": {"vertical_electron_affinity": {"eV": {"ωB97M-V": 0.33, "PBE0-D3(BJ)": 0.12, "r²SCAN-D4": 0.18, "B2GP-PLYP-D3(BJ)": 0.18, "CCSD(T)": 0.4}, "agreement": "They agree on its sign, and span 0.28 eV (85% of ωB97M-V's).", "of_which_eV": {"spin–orbit": 0.0}}, "adiabatic_electron_affinity": {"eV": {"ωB97M-V": 0.37, "PBE0-D3(BJ)": 0.4, "r²SCAN-D4": 0.58, "B2GP-PLYP-D3(BJ)": 0.36, "CCSD(T)": 0.31}, "agreement": "They agree on its sign, and span 0.27 eV (73% of ωB97M-V's).", "of_which_eV": {"zero-point": 0.08, "spin–orbit": 0.01}}, "anion's_vertical_detachment_energy": {"eV": {"ωB97M-V": 0.33, "PBE0-D3(BJ)": 0.38, "r²SCAN-D4": 0.56, "B2GP-PLYP-D3(BJ)": 0.31, "CCSD(T)": 0.3}, "agreement": "They agree on its sign, and span 0.26 eV (79% of ωB97M-V's).", "of_which_eV": {"spin–orbit": 0.01}}, "the_ion's_relaxation_from_the_neutral's_structure_in_ωB97M-V_eV": 0.04, "the_extra_electron's_orbital_in_the_relaxed_anion_in_ωB97M-V": {"percent_on": {"V 3d": 74, "C 2p": 13, "beyond the free atoms' filled and partly filled shells": 13}, "rms_radius_Å": 1.8, "without_that_electron_it_is_a": "quintet"}}, "breaking": {"a_threshold_is": "The least energy that an electron has to bring, for two parts at rest in their lowest forms. An ion can appear later than that, since no barrier or rate of breaking is calculated, and attachment happens only at the molecule's resonances, which aren't calculated either. A negative threshold means that the step gives out energy. To break a bond into neutrals or an ion pair, an electron usually has to excite the molecule first, which can take several eV more than the energy given. Only the breaks that are listed were calculated, and another, such as one within a ligand or the loss of H2 or HX, may need less.", "breaks": [{"parts": [{"species": "V", "name": "vanadium atom", "spins": {"V": "quartet", "V⁺": "quintet", "V⁻": "quintet"}, "in_ωB97M-V_eV": {"adiabatic ionisation energy": 6.62, "adiabatic electron affinity": 0.45}}, {"species": "Cp", "name": "cyclopentadienyl radical", "spins": {"Cp": "doublet", "Cp⁺": "triplet", "Cp⁻": "singlet"}, "in_ωB97M-V_eV": {"adiabatic ionisation energy": 8.32, "adiabatic electron affinity": 1.78}}], "thresholds": [{"bond dissociation energy at 0 K": "VCp → V + Cp", "eV": {"ωB97M-V": 3.41, "PBE0-D3(BJ)": 3.91, "r²SCAN-D4": 4.01, "B2GP-PLYP-D3(BJ)": 3.5, "CCSD(T)": 3.72}, "agreement": "They agree on its sign, and span 0.60 eV (18% of ωB97M-V's).", "of_which_eV": {"zero-point": -0.16, "spin–orbit": -0.03}}, {"dissociative ionisation": "e⁻ + VCp → V⁺ + Cp + 2 e⁻", "eV": {"ωB97M-V": 10.03, "PBE0-D3(BJ)": 10.28, "r²SCAN-D4": 10.39, "B2GP-PLYP-D3(BJ)": 10.18, "CCSD(T)": 10.58}, "agreement": "They agree on its sign, and span 0.55 eV (5% of ωB97M-V's).", "of_which_eV": {"zero-point": -0.16, "spin–orbit": 0.0}, "dissociation_energy_of_VCp⁺_into_these_in_ωB97M-V_eV": 4.5}, {"dissociative ionisation": "e⁻ + VCp → V + Cp⁺ + 2 e⁻", "eV": {"ωB97M-V": 11.73, "PBE0-D3(BJ)": 12.16, "r²SCAN-D4": 12.2, "B2GP-PLYP-D3(BJ)": 11.68, "CCSD(T)": 12.12}, "agreement": "They agree on its sign, and span 0.52 eV (4% of ωB97M-V's).", "of_which_eV": {"zero-point": -0.08, "spin–orbit": -0.03}, "dissociation_energy_of_VCp⁺_into_these_in_ωB97M-V_eV": 6.19}, {"dissociative attachment": "e⁻ + VCp → V⁻ + Cp", "eV": {"ωB97M-V": 2.95, "PBE0-D3(BJ)": 3.12, "r²SCAN-D4": 3.1, "B2GP-PLYP-D3(BJ)": 3.17, "CCSD(T)": 3.35}, "agreement": "They agree on its sign, and span 0.40 eV (14% of ωB97M-V's).", "of_which_eV": {"zero-point": -0.16, "spin–orbit": 0.0}, "dissociation_energy_of_VCp⁻_into_these_in_ωB97M-V_eV": 3.33}, {"dissociative attachment": "e⁻ + VCp → V + Cp⁻", "eV": {"ωB97M-V": 1.62, "PBE0-D3(BJ)": 2.18, "r²SCAN-D4": 2.32, "B2GP-PLYP-D3(BJ)": 1.66, "CCSD(T)": 1.91}, "agreement": "They agree on its sign, and span 0.70 eV (43% of ωB97M-V's).", "of_which_eV": {"zero-point": -0.16, "spin–orbit": -0.03}, "dissociation_energy_of_VCp⁻_into_these_in_ωB97M-V_eV": 2.0}, {"ion pair": "e⁻ + VCp → V⁺ + Cp⁻ + e⁻", "eV": {"ωB97M-V": 8.25, "PBE0-D3(BJ)": 8.55, "r²SCAN-D4": 8.7, "B2GP-PLYP-D3(BJ)": 8.34, "CCSD(T)": 8.77}, "agreement": "They agree on its sign, and span 0.52 eV (6% of ωB97M-V's).", "of_which_eV": {"zero-point": -0.16, "spin–orbit": 0.0}}]}], "notes": ["In ωB97M-V the lowest dissociative ionisation here is e⁻ + VCp → V⁺ + Cp + 2 e⁻, at 10.03 eV. It's the lowest in the other methods too.", "In ωB97M-V the lowest dissociative attachment here is e⁻ + VCp → V + Cp⁻, at 1.62 eV. It's the lowest in the other methods too."]}, "structures": [{"species": "VCp", "spin": "quintet", "⟨S²⟩_in_ωB97M-V": 6.01, "spins_relaxed": ["triplet", "quintet"], "electronic_energies_of_other_low_spins_over_this_one_eV": {"triplet": {"ωB97M-V": 0.19, "PBE0-D3(BJ)": 0.44, "r²SCAN-D4": 0.54, "B2GP-PLYP-D3(BJ)": 0.32, "note": "This is a mixture of spins (⟨S²⟩ is 2.95 in ωB97M-V), so the pure triplet's gap may differ much."}}, "in_ωB97X-D3(BJ)": {"parts": [{"part": "V", "count": 1, "Hirshfeld_charge_e": 0.08, "Hirshfeld_spin": 3.77}, {"part": "Cp", "count": 1, "distances_Å": {"V–C": [2.289, 2.289, 2.289, 2.289, 2.289]}, "Hirshfeld_charge_e": -0.09, "Hirshfeld_spin": 0.24}], "zero_point_energy_eV": 2.297, "atoms_Å": "V 0.000 0.000 0.000; C 0.879 1.284 1.678; C -0.529 1.282 1.821; C -0.939 -0.047 2.087; C 0.216 -0.865 2.109; C 1.340 -0.042 1.856; H 1.493 2.145 1.455; H -1.178 2.140 1.726; H -1.957 -0.380 2.231; H 0.234 -1.933 2.271; H 2.367 -0.372 1.792"}}, {"species": "VCp⁺", "spin": "quartet", "⟨S²⟩_in_ωB97M-V": 3.78, "spins_relaxed": ["doublet", "quartet", "sextet"], "starts_relaxed": {"by the learned potential": 22, "by DFT": 4}, "in_ωB97X-D3(BJ)": {"parts": [{"part": "V", "count": 1, "Hirshfeld_charge_e": 0.77, "Hirshfeld_spin": 2.87}, {"part": "Cp", "count": 1, "distances_Å": {"V–C": [2.218, 2.218, 2.218, 2.218, 2.218]}, "Hirshfeld_charge_e": 0.23, "Hirshfeld_spin": 0.14}], "zero_point_energy_eV": 2.32, "atoms_Å": "V 0.000 0.000 0.000; C 0.871 1.276 1.591; C -0.541 1.276 1.731; C -0.954 -0.055 2.001; C 0.203 -0.876 2.027; C 1.331 -0.054 1.773; H 1.488 2.139 1.380; H -1.189 2.138 1.645; H -1.972 -0.385 2.158; H 0.221 -1.943 2.207; H 2.360 -0.383 1.725"}}, {"species": "VCp⁻", "spin": "sextet", "⟨S²⟩_in_ωB97M-V": 8.76, "spins_relaxed": ["doublet", "quartet", "sextet"], "electronic_energies_of_other_low_spins_over_this_one_eV": {"quartet": {"ωB97M-V": -0.1, "PBE0-D3(BJ)": 0.16, "r²SCAN-D4": 0.32, "B2GP-PLYP-D3(BJ)": 0.01}}, "starts_relaxed": {"by the learned potential": 32, "by DFT": 5}, "in_ωB97X-D3(BJ)": {"parts": [{"part": "V", "count": 1, "Hirshfeld_charge_e": -0.48, "Hirshfeld_spin": 4.55}, {"part": "Cp", "count": 1, "distances_Å": {"V–C": [2.356, 2.358, 2.365, 2.368, 2.371]}, "Hirshfeld_charge_e": -0.52, "Hirshfeld_spin": 0.45}], "zero_point_energy_eV": 2.217, "atoms_Å": "V 0.000 0.000 0.000; C 0.885 1.299 1.754; C -0.524 1.306 1.909; C -0.934 -0.025 2.165; C 0.222 -0.848 2.196; C 1.348 -0.029 1.946; H 1.504 2.161 1.540; H -1.170 2.169 1.829; H -1.952 -0.357 2.319; H 0.238 -1.915 2.375; H 2.377 -0.357 1.900"}}], "notes_on_the_results": {"doubts": ["ωB97M-V is 0.55 eV from CCSD(T) for e⁻ + VCp → V⁺ + Cp + 2 e⁻ (and over 0.35 eV for 3 more thresholds), so the main value is unsure.", "The methods disagree on the spin of VCp⁻: the quartet is lower in ωB97M-V, by up to 0.10 eV. The relaxed VCp⁻ is taken as the sextet in every method.", "The methods disagree on the spin of VCp⁻: in CCSD(T) the quartet, at the neutral's structure, is 0.18 eV below the relaxed sextet that is given, in electronic energy.", "The methods disagree on the spin of V: the sextet is lower in PBE0-D3(BJ) and r²SCAN-D4, by up to 0.53 eV. The relaxed V is taken as the quartet in every method.", "In CCSD(T) the vertical affinity is above the adiabatic one, by up to 0.18 eV in electronic energy, which a method's own lowest structures and states couldn't give. These are single points on ωB97X-D3(BJ)'s, so at least one of the two values is poor there."]}, "run_times": ["ωB97X-D3(BJ) relaxations of a neutral species, with its vibrations, and its single points in four functionals and with spin–orbit coupling, and its ions at that structure, its Hartree–Fock orbitals and its dipole in small fields, in PySCF (11 atoms): 1,278 s on 8 vCPUs (AMD EPYC).", "CCSD(T) in a quadruple-zeta basis, in PySCF, 6 runs (11 atoms): 958 to 2,430 s each on 16 vCPUs (AMD EPYC, Intel Xeon).", "search over the ions' shapes, conformers and spins, with the learned potential OrbMol-v2, 2 runs (10 to 11 atoms): 28 to 32 s each on 4 vCPUs (AMD EPYC).", "ωB97X-D3(BJ) relaxations of a cation, with its vibrations, and its single points in four functionals and with spin–orbit coupling, in PySCF (11 atoms): 1,054 s on 8 vCPUs (AMD EPYC).", "ωB97X-D3(BJ) relaxations of an anion, with its vibrations, and its single points in four functionals and with spin–orbit coupling, in PySCF (11 atoms): 1,648 s on 8 vCPUs (AMD EPYC).", "ωB97X-D3(BJ) relaxations of a neutral species, with its vibrations, and its single points in four functionals and with spin–orbit coupling, and its ions at that structure, its Hartree–Fock orbitals and its dipole in small fields, in PySCF, 2 runs (1 to 10 atoms): 111 to 519 s each on 4 vCPUs (AMD EPYC).", "CCSD(T) in a quadruple-zeta basis, in PySCF, 3 runs (1 atoms): 12 to 30 s each on 4 vCPUs (AMD EPYC).", "ωB97X-D3(BJ) relaxations of a cation, with its vibrations, and its single points in four functionals and with spin–orbit coupling, in PySCF, 2 runs (1 to 10 atoms): 34 to 537 s each on 4 vCPUs (AMD EPYC).", "ωB97X-D3(BJ) relaxations of an anion, with its vibrations, and its single points in four functionals and with spin–orbit coupling, in PySCF, 2 runs (1 to 10 atoms): 76 to 441 s each on 4 vCPUs (AMD EPYC).", "CCSD(T) in a quadruple-zeta basis, in PySCF, 3 runs (10 atoms): 145 to 487 s each on 8 vCPUs (AMD EPYC, Intel Xeon)."]}